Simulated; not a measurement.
{"formula": "Si2SeS3", "space_group": "Cm", "property": "Seebeck coefficient against doping and temperature", "of": {"carriers": "holes"}, "method": {"name": "Boltzmann equation at a constant relaxation time, on HSE06's bands with spin–orbit coupling, as our own script fitted them to its levels and r²SCAN's", "program": "The DFT code and BoltzTraP2 26.3.1"}, "notes": ["BoltzTraP2 interpolated the bands from 355 k-points that symmetry leaves distinct, and misses further points near the edges by about 1 meV.", "Each mass is that of one parabolic band with as many holes and the same conductivity or Seebeck coefficient.", "The values without an axis are for grains of all orientations side by side. In so low a symmetry the axes are the conductivity's principal ones, which are found anew at each doping and temperature.", "While one sign of carrier conducts, the coefficient depends on how the relaxation time changes with energy, and not on its length. The second set of values has scattering in proportion to the density of states, which in doped crystals missed measurements by more, nearly always falling short, and sometimes had the wrong sign.", "The highest power factor is sought among the dopings of 10¹⁷ to 10²¹ per cm³ that give the coefficient the carriers' own sign, and leave the Fermi level within 0.5 eV of the gap.", "Doping only moves the Fermi level in the static crystal's bands, which is crude at 10²¹ per cm³. Phonon drag and polarons are left out, and whether the crystal can be so doped or so heated isn't calculated.", "The remaining notes are on the crystal's structure and ground state.", "The gap in r²SCAN+rVV10 is typically 20 to 30% too narrow, by our tests."], "caution": "Some of these results are doubtful; see the notes after them.", "values": {"net_doping_per_cm3": [1e+18, 1e+19, 1e+20, 1e+21], "seebeck_coefficient_microvolt_per_K": {"300 K": [636, 438, 246, 77], "600 K": [712, 514, 316, 127], "900 K": [748, 550, 352, 155]}, "seebeck_coefficient_with_scattering_by_density_of_states_microvolt_per_K": {"300 K": [575, 379, 198, 67], "600 K": [679, 481, 287, 109], "900 K": [722, 524, 326, 134]}, "seebeck_coefficient_by_axis_microvolt_per_K": {"best conducting": {"300 K": [644, 446, 253, 79], "600 K": [718, 519, 322, 130], "900 K": [752, 554, 355, 158]}, "second": {"300 K": [636, 438, 245, 76], "600 K": [710, 512, 314, 123], "900 K": [745, 546, 348, 151]}, "third": {"300 K": [593, 395, 202, 58], "600 K": [680, 482, 287, 120], "900 K": [736, 538, 342, 162]}}, "conductivity_over_relaxation_time_1e18_per_ohm_m_s": {"300 K": [0.016, 0.16, 1.5, 14], "600 K": [0.014, 0.14, 1.4, 13], "900 K": [0.013, 0.13, 1.3, 12]}, "conductivity_over_relaxation_time_by_axis_1e18_per_ohm_m_s": {"best conducting": {"300 K": [0.023, 0.23, 2.3, 22], "600 K": [0.022, 0.22, 2.2, 21], "900 K": [0.02, 0.2, 2.0, 19]}, "second": {"300 K": [0.02, 0.2, 2.0, 18], "600 K": [0.018, 0.18, 1.8, 17], "900 K": [0.017, 0.17, 1.6, 15]}, "third": {"300 K": [0.004, 0.04, 0.36, 2.0], "600 K": [0.0027, 0.026, 0.25, 1.9], "900 K": [0.0022, 0.022, 0.22, 1.9]}}, "fermi_level_below_the_valence_band_top_eV": {"300 K": [-0.12, -0.06, 0.0, 0.11], "600 K": [-0.3, -0.18, -0.06, 0.1], "900 K": [-0.5, -0.32, -0.14, 0.07]}, "conductivity_mass_in_electron_masses": {"300 K": [1.8, 1.8, 1.8, 2.0], "600 K": [2.0, 2.0, 2.0, 2.1], "900 K": [2.2, 2.2, 2.2, 2.3]}, "seebeck_mass_in_electron_masses": {"300 K": [3.0, 3.0, 3.0, 2.7], "600 K": [2.7, 2.7, 2.7, 2.4], "900 K": [2.4, 2.4, 2.4, 2.1]}, "highest_power_factor_over_relaxation_time_1e10_W_per_m_K2_s": {"300 K": 11, "600 K": 23, "900 K": 30}, "doping_at_that_power_factor_per_cm3": {"300 K": 3e+20, "600 K": 6e+20, "900 K": 8e+20}, "seebeck_coefficient_at_that_power_factor_microvolt_per_K": {"300 K": 156, "600 K": 169, "900 K": 178}, "gap_of_these_bands_eV": 3.48}, "structure": {"cell": {"a": 11.173, "b": 5.597, "c": 5.618, "beta": 119.97}, "sites": [["Si", "4b", 0, 0.2472, 0], ["Se", "2a", 0.3722, 0, 0.6461], ["S", "2a", 0.1181, 0, 0.9115], ["S", "2a", 0.6164, 0, 0.3186], ["S", "2a", 0.8865, 0, 0.1012]], "relaxed_in": "r²SCAN+rVV10", "starting_structure": "a calculated one from the Open Quantum Materials Database"}, "ground_state": {"method": "r²SCAN+rVV10", "program": "dft", "energy_above_hull_meV_per_atom": 13, "magnetic_order": "none"}, "notes_on_the_results": {"notes": ["The bands are r²SCAN's, corrected by a fit to HSE06's own levels at 61 k-points. Near the edges the fit misses a point that is left out of it by about 2 meV, on average.", "The bands have a gap of 3.48 eV, against a gap of 2.82 eV in r²SCAN with spin–orbit coupling.", "Within 0.3 eV of their top, the valence bands have maxima at a point near k = (0.5, 0, −0.56) (2 valleys). Here k is in the reciprocal axes of the conventional cell. Valleys with a barrier of under 15 meV between them count as one."], "on_the_method": {"known_error": "In our only tests with gaps over 1 eV in r²SCAN, on three oxides and TiCoSb, whose gaps reach 2.2 eV, it fell short of all 14 measured coefficients, typically by a third."}}, "run_times": {"this_property": ["r²SCAN single point, 2 runs (6 atoms): 8 s (4×4×4 k-mesh) and 14 s (245 k-points) on 4 vCPUs (AMD EPYC).", "r²SCAN single point with band energies, 3 runs (6 atoms, 4×4×4 k-mesh): from 8 s (bands at 10 k-points) to 18 s (bands at 132 k-points) on 4 vCPUs (AMD EPYC), summing to 36 s.", "r²SCAN+SOC single point with band energies, 4 runs (6 atoms, 4×4×4 k-mesh): from 12 s (bands at 70 k-points) to 31 s (bands at 224 k-points) on 16 vCPUs (AMD EPYC), summing to 69 s.", "r²SCAN+SOC single point with band energies, 2 runs (6 atoms, 4×4×4 k-mesh): 15 s (bands at 8 k-points) and 27 s (bands at 13 k-points) on 4 vCPUs (AMD EPYC).", "Gaussian-process model of a hybrid's correction to the bands, 3 runs: 1 to 2 s each on 4 vCPUs (Intel Xeon), summing to 4 s.", "HSE06+SOC single point with band energies, 2 runs (6 atoms, 32 k-points, light settings): 81 s (bands at 20 k-points) and 1.8 min (bands at 28 k-points) on 16 vCPUs (AMD EPYC).", "BoltzTraP2, band interpolation and Boltzmann transport (6 atoms, 10 bands, 355 irreducible k-points): 6 s on 4 vCPUs (Intel Xeon).", "BoltzTraP2, band interpolation and search for valleys (6 atoms, 10 bands, 355 irreducible k-points): 3 s on 4 vCPUs (Intel Xeon).", "Together these used 76 vCPU-minutes."]}}